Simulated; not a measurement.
{"formula": "Rb3Mn2Cl7", "space_group": "I4/mmm", "property": "orbital make-up of the electronic states", "method": {"name": "r²SCAN+U+rVV10 (U = 1.7 eV on Mn), with Löwdin's projections of the states", "program": "our DFT code", "known_error": "In our tests on eleven compounds of Cr to Ni, VASP's U, which acts on other orbitals than our DFT code's, gave the d states 1 to 9 points more of the valence edge, in one made the lowest empty state another band's, and moved the d states' centre up by up to 0.4 eV and the anion's p down by up to 0.6 in the five where those were compared, while another choice of orbitals often changes a share by 10 to 60% of itself."}, "notes": ["Our DFT code projects the states on free atoms' orbitals, made orthogonal by Löwdin's method, and our own script averages over energy, so counts and shares are approximate.", "A shell's centre is the mean energy of the middle 80% of its filled states, over all its element's atoms, and its marks are the means around their 10% and 90% points. Its count includes its share of the bonds, so a formally empty shell has one too.", "Energies are from the valence-band top, and states are counted down to −12 eV, or −17 for Rb 4p and Cl 3p. A shell may have gaps between its marks, so its centre is a mean and needn't be a level. Weight in a distant band can pull a mark far out, and the centre too.", "The U lowers the filled states of the shell that it acts on and raises the empty ones, so these figures depend on its size.", "The shares of the highest filled and the lowest empty state are means over any states that are degenerate with them. Those within 0.3 eV can differ, since a flatter band nearby can outweigh that state.", "The rest of the states lies in shells that aren't named, such as most elements' outer s, or in no orbital, as between the atoms. Most metals' empty p shells aren't projected on, so their neighbours' counts and shares take in part of that weight.", "These states are calculated without spin–orbit coupling, which would split Rb 4p.", "The remaining notes are on the crystal's structure and ground state.", "In our tests on five chlorides and bromides, the gap in r²SCAN with a U was up to 1.5 eV too narrow.", "r²SCAN+U+rVV10 can choose the wrong magnetic order, or give one to a crystal that really has none."], "caution": "The crystal's structure or ground state is in some doubt; see the notes after the results.", "values": {"filled_shells": {"Rb 4p": {"electrons_per_atom": 6.0, "centre_eV": -9.12, "lower_mark_eV": -9.2, "upper_mark_eV": -9.0}, "Mn 3d": {"electrons_per_atom": 5.2, "centre_eV": -2.5, "lower_mark_eV": -3.8, "upper_mark_eV": -0.4}, "Cl 3p": {"electrons_per_atom": 5.7, "centre_eV": -1.85, "lower_mark_eV": -3.7, "upper_mark_eV": -0.8}}, "shares_within_0.3_eV_of_the_valence_band_top_percent": {"Cl 3p": 60, "Mn 3d": 37, "the rest": 3}, "shares_within_0.3_eV_of_the_conduction_band_bottom_percent": {"Mn 3d": 86, "Cl 3p": 3, "the rest": 11}, "shares_of_the_highest_filled_state_percent": {"Cl 3p": 63, "Mn 3d": 35, "the rest": 2}, "shares_of_the_lowest_empty_state_percent": {"Mn 3d": 66, "Cl 3p": 3, "the rest": 31}}, "structure": {"cell": {"a": 5.03, "c": 26.048}, "sites": [["Rb", "2a", 0, 0, 0], ["Rb", "4e", 0, 0, 0.1815], ["Mn", "4e", 0, 0, 0.4015], ["Cl", "2b", 0, 0, 0.5], ["Cl", "4e", 0, 0, 0.3057], ["Cl", "8g", 0, 0.5, 0.0947]], "relaxed_in": "r²SCAN+U+rVV10 (U = 1.7 eV on Mn)", "starting_structure": "a calculated one from the Materials Project"}, "ground_state": {"method": "r²SCAN+U+rVV10", "program": "our DFT code", "energy_above_hull_meV_per_atom": 0, "magnetic_order": "antiferromagnetic"}, "notes_on_the_results": {"notes": ["The highest energy at which Rb 4p holds most of the states is −8.97 eV, and the next band begins 4.00 eV above that.", "The remaining notes are on the crystal's structure and ground state.", "Learned potentials relaxed some other structures of this formula and put them higher, and DFT didn't calculate them, so one may still be lower."]}, "run_times": {"this_property": ["Our DFT code, r²SCAN+U+rVV10 single point with density of states (24 atoms, 4×4×4 k-mesh, 8×8×8 k-mesh for the density of states, spin-polarised): 89 s on 16 vCPUs (AMD EPYC)."]}}